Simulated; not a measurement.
{"formula": "TaRh", "space_group": "P4/mmm", "property": "Bader charges", "method": {"name": "r²SCAN, with Bader's analysis of the density", "program": "our DFT code", "known_error": "In our tests on over 100 crystals, our DFT code's and VASP's mean charges of an element differed by 0.01 e in the median, and by about 0.3 e at most, in perchlorates, where our DFT code's match a calculation with all the electrons."}, "notes": ["A Bader charge is not an oxidation state: in a salt it's usually smaller, and in an alloy it also counts how the atoms share the space.", "Our own script averages the atoms' charges, and gives any maximum of the density on a bond between two like atoms of a non-metal or metalloid to those atoms.", "Electrons between the atoms, as in an electride, count as an atom's unless the density has a maximum there.", "The values leave out spin–orbit coupling."], "caution": "The crystal's structure or ground state is in some doubt; see the notes after the results.", "structure": {"cell": {"a": 2.857, "c": 3.825}, "sites": [["Ta", "1a", 0, 0, 0], ["Rh", "1d", 0.5, 0.5, 0.5]], "relaxed_in": "r²SCAN", "starting_structure": "a calculated one, made by putting other elements into a structure from the Materials Project or the Crystallography Open Database and relaxing it with the learned potential PET-OMat"}, "values": {"mean_charges_e": {"Ta": 1.08, "Rh": -1.08}, "mean_basin_volumes_Å3": {"Ta": 13.8, "Rh": 17.4}}, "ground_state": {"method": "r²SCAN", "program": "our DFT code", "energy_above_hull_meV_per_atom": 23, "magnetic_order": "none"}, "notes_on_the_results": {"notes": ["The remaining notes are on the crystal's structure and ground state.", "Learned potentials relaxed some other structures of this formula and put them higher, and DFT didn't calculate them, so one may still be lower."]}, "run_times": {"this_property": ["Our DFT code, r²SCAN single point with Bader charges (2 atoms, 6,760 k-points): 9 s on 4 vCPUs (AMD EPYC)."]}}